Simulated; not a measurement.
{"formula": "V3Ir", "space_group": "Pm-3n", "property": "relaxed structure and ground state", "method": {"name": "BEEF-vdW", "program": "VASP 6.6.1", "in_general": "The crystal is relaxed with density functional theory in VASP, a plane-wave PAW code, using BEEF-vdW, a nonlocal van der Waals functional that was trained on molecules, solids and surfaces, with spin. DFT starts from a learned potential's guess (PET-MAD or PET-OMat) where that lies near the starting structure, and from the starting structure too where the guess goes far. A few collinear magnetic orders are tried wherever a moment survives, and the relaxation keeps the starting symmetry unless such an order lowers it. All this is at 0 K, for perfectly ordered crystals, without zero-point energy, spin–orbit coupling or a Hubbard U. VASP gives the energies, forces and stresses, and our own optimiser moves the atoms and the cell, with the stress corrected for the finite cutoff."}, "structure": {"cell": {"a": 4.788}, "sites": [["V", "6c", 0.25, 0, 0.5], ["Ir", "2a", 0, 0, 0]], "relaxed_in": "BEEF-vdW", "starting_structure": "a measured one from the Crystallography Open Database", "before_relaxation": {"space_group": "Pm-3n", "cell": {"a": 4.786}, "sites": [["V", "6c", 0.25, 0, 0.5], ["Ir", "2a", 0, 0, 0]]}}, "values": {"volume_Å3_per_atom": 13.72, "density_g_per_cm3": 10.44, "formation_energy_eV_per_atom": -0.475, "band_gap_eV": 0.0, "magnetic_order": "none"}, "measured": ["Measured at an unlisted temperature: a = 4.786 Å (Giessen et al., Journal of the Less-Common Metals 13, 62, 1967; COD 1523683). The relaxed volume is 0.1% larger."], "notes_on_the_results": {"notes": ["Relaxed V₃Ir: space group Pm-3n, 8 atoms in the primitive cell, 13.72 Å³ per atom, 10.44 g/cm³", "Neighbours: V has 10 V (2 at 2.39 and 8 at 2.93 Å) and 4 Ir at 2.68 Å. Ir has 12 V at 2.68 Å [icosahedron].", "Formation energy: −0.475 eV per atom, from bcc V (space group Im-3m) and fcc Ir (space group Fm-3m).", "Magnetism: no moments. No lower state came from starting with parallel or opposed spins.", "Band gap (BEEF-vdW): none, so it is a metal. The density of states at the Fermi level, averaged over about 0.1 eV, is 0.59 per eV per atom."]}, "run_times": {"this_calculation": ["VASP, BEEF-vdW single point, 6 runs (8 atoms): from 37 s (256 k-points, light settings) to 2.0 min (256 k-points, spin-polarised, light settings) on 16 vCPUs, summing to 7.9 min.", "VASP, BEEF-vdW single point, 3 runs (16 atoms, 128 k-points, spin-polarised, light settings): 3.0 to 4.9 min each on 32 vCPUs, summing to 12 min.", "The learned potential PET-OMat, finite-difference Hessian to precondition DFT's relaxation (8 atoms): 13 s on 4 vCPUs (AMD EPYC).", "VASP, BEEF-vdW relaxation (8 atoms, 256 k-points, 3 steps): 96 s on 16 vCPUs (AMD EPYC).", "VASP, BEEF-vdW single point with band energies (8 atoms, 500 k-points, bands at 72 k-points): 2.8 min on 16 vCPUs (AMD EPYC).", "Together these used 9.7 vCPU-hours."]}}